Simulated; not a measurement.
{"material": "amorphous As₁₈P₉Se₅₂Te₂₁", "nominal_atomic_percent": {"As": 18.0, "P": 9.0, "Se": 52.0, "Te": 21.0}, "how_its_cells_were_made": "A learned potential (a NEP) cooled 6 melts of about 100 atoms (starting temperature 1200 K) at 0.7 K/ps, under 0.3 GPa, and another, PET-MAD, annealed them. VASP, in r²SCAN+rVV10 without spin, then relaxed each glass's atoms and volume at 0 K. The melts were cooled under a load, which was chosen to bring six trial glasses near their measured densities. So fast a quench leaves more disorder than a real glass has, and the composition may really crystallise or unmix.", "cell": "Number 3 of 6. One cell's values scatter about the glass's.", "atoms_in_the_cell": {"As": 17, "P": 9, "Se": 50, "Te": 20}, "structure": {"method": "A learned potential's quench, last relaxed in r²SCAN+rVV10 by our DFT code.", "cubic_cell_side_angstrom": 14.224, "positions_angstrom": {"As": [[10.1, 8.03, 6.5], [9.45, 11.02, 8.85], [1.1, 7.99, 11.57], [6.35, 9.47, 10.11], [13.43, 0.77, 7.55], [9.94, 0.56, 9.12], [9.32, 12.86, 0.39], [3.37, 13.18, 8.36], [2.59, 9.99, 8.87], [0.2, 3.33, 11.13], [12.51, 7.33, 3.55], [6.96, 10.19, 1.15], [2.72, 6.34, 7.85], [1.74, 2.8, 7.64], [7.77, 13.91, 3.59], [0.44, 5.86, 0.07], [2.88, 8.99, 3.81]], "P": [[5.68, 9.6, 6.64], [0.84, 13.81, 0.82], [11.85, 2.76, 4.36], [14.15, 10.36, 2.1], [13.47, 2.63, 2.81], [3.58, 5.4, 3.97], [2.22, 4.48, 2.42], [10.31, 0.43, 6.08], [11.25, 5.6, 2.35]], "Se": [[12.07, 13.24, 6.57], [8.68, 8.92, 9.79], [10.21, 3.16, 12.66], [6.34, 13.65, 10.45], [1.71, 4.35, 12.78], [1.22, 13.57, 9.52], [5.28, 11.96, 1.37], [6.2, 7.75, 11.92], [10.56, 4.6, 4.32], [1.71, 12.61, 13.34], [1.87, 7.74, 13.85], [12.21, 1.48, 9.49], [12.35, 2.86, 6.51], [12.92, 8.48, 1.5], [9.69, 6.19, 1.09], [4.91, 12.44, 11.83], [0.71, 3.88, 4.06], [5.41, 8.05, 8.32], [3.23, 5.86, 10.15], [13.44, 9.55, 11.88], [9.09, 12.12, 2.68], [1.65, 13.62, 2.75], [13.06, 5.92, 12.44], [3.62, 10.15, 5.85], [8.3, 10.98, 13.52], [10.78, 0.86, 3.83], [10.44, 8.4, 4.1], [7.01, 8.88, 5.08], [8.4, 2.26, 9.48], [4.9, 0.71, 9.03], [4.86, 6.66, 2.58], [3.19, 2.43, 2.03], [1.89, 6.94, 4.5], [13.6, 1.5, 12.5], [9.75, 13.73, 11.29], [2.63, 14.01, 6.19], [1.04, 1.77, 0.02], [10.9, 10.25, 7.07], [8.49, 13.27, 5.86], [10.32, 5.32, 9.54], [12.52, 11.87, 2.63], [1.16, 8.18, 8.24], [0.74, 4.98, 7.64], [4.05, 3.23, 7.17], [12.36, 3.87, 1.29], [5.32, 3.21, 1.28], [2.12, 2.32, 10.05], [6.23, 11.42, 7.66], [12.01, 6.63, 6.96], [2.6, 9.85, 11.29]], "Te": [[7.97, 5.37, 7.15], [5.07, 5.26, 14.01], [0.41, 11.4, 8.37], [12.62, 13.18, 0.47], [6.96, 5.93, 4.48], [7.33, 0.39, 0.18], [11.27, 11.77, 10.66], [0.55, 10.06, 4.51], [5.12, 9.13, 13.78], [5.43, 12.65, 3.83], [9.15, 5.36, 11.77], [7.05, 3.15, 3.91], [4.51, 1.3, 5.35], [3.48, 0.19, 12.8], [11.46, 7.89, 12.45], [5.53, 3.28, 12.03], [11.97, 7.41, 9.45], [8.85, 2.67, 0.55], [5.67, 5.02, 9.93], [7.75, 2.68, 6.72]]}}, "density": {"method": "The volume that VASP's r²SCAN+rVV10 gave after the learned potential's quench.", "known_error": "It was about 4% under the measured density in 32 chalcogenide glasses and films.", "g_per_cm3": 4.65}, "thermal_conductivity": {"method": "Calculated by the harmonic theory of Allen and Feldman, in r²SCAN+rVV10 without spin, by our plane-wave PAW DFT code. That relaxed the cell's atoms again at its volume, to 0.003 eV/Å, and found its force constants by perturbation theory, at 300 eV and Γ. They were interpolated to 4×4×4 wavevectors. The long-ranged forces of the Born charges are left out in this cell, where the filled and empty levels at that k-point, which may be a defect's, lie within 0.5 eV, and the levels there are smeared by 0.05 eV. A mode's diffusivity sums its couplings to the others by the heat flux, and we gave that sum's delta function a Gaussian's standard deviation of 0.36 meV, which is four spacings of the lower half of the modes. The modes have Bose–Einstein statistics, and the structure is frozen at every temperature. Anharmonicity, the long free paths of sound waves, any electrons' heat and a film's interfaces are left out.", "known_error": "It usually reads low, and it failed its check on changes. For about 35 chalcogenide glasses and films at room temperature, it gave a median of about 0.75 of the measured value, and 0.6 to 1.15 for eight in ten. Most bulk selenides read about 0.7, as did Ge₂Sb₂Te₅, the best-measured film, while one laboratory's films and two Te-rich glasses mostly read high. It followed the changes among bulk Ge–Ga–Se glasses, but among like tellurides it did worse than assuming none. Other temperatures are unchecked, and many such glasses soften or crystallise below 600 K.", "at_300_k_w_per_m_k": 0.142, "along_x_y_and_z_at_300_k_w_per_m_k": [0.129, 0.153, 0.143], "by_temperature_w_per_m_k": {"100 K": 0.132, "150 K": 0.138, "200 K": 0.14, "250 K": 0.141, "300 K": 0.142, "400 K": 0.142, "500 K": 0.143, "600 K": 0.143}}, "run_times": ["r²SCAN+rVV10 relaxation, perturbation theory and Allen–Feldman sums in our DFT code (96 atoms): 866 s on 16 vCPUs (AMD EPYC)."]}